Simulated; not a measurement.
{"formula": "Zr2TaAl2", "space_group": "P4/mbm", "property": "magnetic ground state among collinear orders", "method": {"name": "r²SCAN", "program": "dft", "known_error": "On metals with no moment on V to Ni or in an f shell in our tests, it told rightly whether a magnet has a net moment or is an antiferromagnet in 4 of 7, gave moments to 7 of 18 that have no magnetic order, and made weak magnets' moments several times too large. Its competing phases and elements may have used any of our builds. Put on one zero, their energies agreed within 0.13 meV per atom in nine of ten, but about one magnetic run in fifty ended in another state."}, "notes": ["The moments are spins alone, and a site's is that within a sphere whose radius is about 0.4 of its atom's shortest bond.", "The values with spin–orbit coupling rest on a further run, with no atom moved and the spins started along c. All the others leave it out.", "The magnetic orders were compared without spin–orbit coupling, which is strong on Ta, and can change which is lowest."], "caution": "Some of these results are doubtful; see the notes after them.", "values": {"magnetic_order": "antiferromagnetic", "kind_of_order_is_decided_in_this_method": true, "net_moment_μB_per_formula_unit": 0.0, "site_moments_μB": {"Ta": [0.45, -0.45]}, "with_spin_orbit": {"sizes_of_spin_moments_μB": {"Ta": 0.45}}, "without_it_on_the_same_k_points": {"sizes_of_spin_moments_μB": {"Ta": 0.47}}, "list_of_orders": [{"order": "the ground state's order (spins opposed in all of the Ta–Ta pairs at 3.72 Å)", "energy_meV_per_magnetic_atom": -6.1}, {"order": "no moments", "energy_meV_per_magnetic_atom": 0}]}, "structure": {"cell": {"a": 7.228, "c": 3.707}, "sites": [["Zr", "4g", 0.1761, 0.6761, 0], ["Ta", "2b", 0, 0, 0.5], ["Al", "4h", 0.3746, 0.8746, 0.5]], "relaxed_in": "r²SCAN", "starting_structure": "a calculated one from the Alexandria database"}, "ground_state": {"method": "r²SCAN", "program": "dft", "energy_above_hull_meV_per_atom": 116}, "notes_on_the_results": {"notes": ["By their coarse meshes of k-points, the list's energies can be several meV off.", "Spins are opposed in all of the Ta–Ta pairs at 3.71 Å and in none at 5.11 Å. The spins form alternating (001) layers, 3.7 Å apart. DFT often gives a metal weak moments that the real one lacks, so this one's may not be real.", "This is the lowest state found from ten collinear starts. The list's distances and energies, per Ta, are from rougher runs with fewer k-points, on the structure relaxed from parallel spins. With the two compared states relaxed and with the full k-points, this state lies 7.1 meV per Ta below the state without moments."]}}